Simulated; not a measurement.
{"formula": "AgSn", "space_group": "Cmcm", "property": "relaxed structure and formation energy", "method": {"name": "r²SCAN", "program": "dft", "known_error": "On alloys and other crystals with few anions or none in our tests, it missed measured formation enthalpies by 0.05 eV per atom and volumes by 1.5% on average. Its competing phases and elements may have used any of our builds. Put on one zero, their energies agreed within 0.13 meV per atom in nine of ten, but about one magnetic run in fifty ended in another state."}, "notes": ["A learned potential took the relaxation's first steps, and DFT finished it. No distortion of lower symmetry was looked for, except any that an order of spins or orbitals brings, so the crystal may be unstable against one.", "The values with spin–orbit coupling rest on a further run, with no atom moved. All the others leave it out.", "The hull is built from a list of measured and predicted phases of these elements, in the same method. Most of those were relaxed by a learned potential and then loosely by DFT, which in a few left the potential's cell as it was.", "In our tests the cohesive energies of 22 transition metals missed by 0.4 eV per atom on average, and a compound carries its elements' errors in proportion.", "The states at the Fermi level are averaged over about 0.1 eV.", "The formation energy is relative to fcc Ag and grey Sn.", "r²SCAN puts grey tin, the reference for Sn, about 0.1 eV per atom too far below white tin, the metal (against the real difference in Mehl et al., arXiv:2010.07168). So a metal's formation energy can be about 0.1 eV too high for each Sn atom, as our fit to measured intermetallics also finds, with a wide scatter. That changes its energy above the hull only where elemental Sn is a competing phase."], "values": {"formation_energy_eV_per_atom": 0.13, "energy_above_hull_meV_per_atom": 130, "cohesive_energy_eV_per_atom": 2.94, "band_gap_eV": 0.0, "states_at_fermi_level_per_eV_per_atom": 0.35, "unenhanced_sommerfeld_coefficient_mJ_per_K2_per_mol_of_atoms": 0.84, "density_g_per_cm3": 8.49, "volume_Å3_per_atom": 22.15, "magnetic_order": "none", "formation_energy_with_spin_orbit_eV_per_atom": 0.134, "band_gap_with_spin_orbit_eV": 0.0, "states_at_fermi_level_with_spin_orbit_per_eV_per_atom": 0.36, "dimensions_of_bonding": 3, "is_polar": false, "nearest_neighbours_Å": {"Ag–Ag": 2.87, "Ag–Sn": 2.89}, "neighbours": {"Ag": "2 Ag at 2.87 Å and 7 Sn (1 at 2.89, 4 at 2.98 and 2 at 3.05 Å)", "Sn": "7 Ag (1 at 2.89, 4 at 2.98 and 2 at 3.05 Å)"}, "shortest_distances_of_other_pairs_Å": {"Sn–Sn": 3.68}, "lowest_mixture_of_other_formulas": [{"formula": "Ag", "share_of_atoms": 0.5}, {"formula": "Sn", "share_of_atoms": 0.5}], "energy_above_that_mixture_meV_per_atom": 130}, "structure": {"cell": {"a": 3.71, "b": 10.615, "c": 4.499}, "sites": [["Ag", "4c", 0, 0.0841, 0.25], ["Sn", "4c", 0, 0.3561, 0.25]], "relaxed_in": "r²SCAN", "before_relaxation": {"source": "a calculated one from the Alexandria database", "space_group": "Cmcm", "cell": {"a": 3.544, "b": 10.898, "c": 4.671}, "sites": [["Ag", "4c", 0, 0.081, 0.25], ["Sn", "4c", 0, 0.3492, 0.25]]}}, "notes_on_the_results": {"notes": ["Another structure of this formula, one built by analogy with a form of AuSn, in space group P6_3/mmc, lies 30 meV per atom below the crystal. That structure has a formation energy of 0.099 eV per atom and 23.1 Å³ per atom, and is listed with 4 atoms in its primitive cell. On its own mesh of k-points, that structure's gap is zero in r²SCAN.", "No lower state came from starting with parallel spins."]}, "run_times": {"relaxation_and_ground_state": ["The learned potential PET-MAD, first guess at the structure, which DFT may not use (4 atoms): 9 s on 4 vCPUs (AMD EPYC).", "r²SCAN single point, 4 runs (4 atoms): from 6 s (120 k-points, spin-polarised) to 11 s (420 k-points, light settings) on 4 vCPUs, summing to 29 s.", "r²SCAN relaxation, 2 runs (4 atoms): 10 s (432 k-points, 5 steps) and 32 s (2,400 k-points, 8 steps) on 4 vCPUs.", "r²SCAN single point with band energies (4 atoms, 480 k-points, bands at 406 k-points): 9 s on 4 vCPUs (AMD EPYC 9R45).", "r²SCAN single point with density of states (4 atoms, 1,944 k-points): 29 s on 4 vCPUs (Intel Xeon Platinum 8259CL).", "r²SCAN+SOC single point with density of states (4 atoms, 1,944 k-points): 3 s on one H100 GPU.", "Together these used 7.9 vCPU-minutes and 3 s of an H100."]}}